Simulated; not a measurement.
{"formula": "SrHfSi3O9", "space_group": "P-6c2", "property": "point defect", "of": {"defect": "La on Sr's site"}, "method": {"name": "HSE06 supercell at one k-point, with the atoms held where r²SCAN left them after a search in PBEsol, and corrected for its size", "program": "VASP 6.6.1, with our DFT code for the band gap and the permittivities, and pydefect 0.10.1 for the correction"}, "notes": ["Charges from +1 to −1 were calculated, in a supercell of 84 atoms whose images lie 10.0 Å apart. There, at one mean-value k-point, away from Γ, VASP relaxed ten defect structures with PBEsol, and then, with r²SCAN, the best at each charge that the defect held. A relaxation stops, often at its first step in the second functional, once it is predicted to gain under 4 meV more in the first or 8 meV in the second, and that gain is counted. One that runs out of steps may have up to 50 meV left. The size correction (after Kumagai and Oba) uses a static permittivity of 8.3.", "Where La has a partly filled d or f shell, its levels are less sure, since its structures and spins come from semilocal functionals, and a hybrid too can misplace such a shell.", "Only the nearest neighbours are listed, so longer bonds may be left out.", "The remaining notes are on the crystal's structure and ground state.", "The gap in r²SCAN is typically 20 to 30% too narrow, by our tests."], "caution": "Some of these results are doubtful; see the notes after them.", "values": {"host_band_gap_eV": 6.54, "stable_charges": null, "transition_levels": [{"charges": "+1/0", "above_valence_band_eV": null, "below_conduction_band_eV": null}]}, "structure": {"cell": {"a": 6.622, "c": 10.036}, "sites": [["Sr", "2a", 0, 0, 0], ["Hf", "2c", "1/3", "2/3", 0], ["Si", "6k", 0.4333, 0.052, 0.25], ["O", "6k", 0.419, 0.2912, 0.25], ["O", "12l", 0.0877, 0.394, 0.1157]], "relaxed_in": "r²SCAN", "starting_structure": "a guess, made by putting other elements into another crystal's structure, and relaxing or resizing it with learned potentials"}, "ground_state": {"method": "r²SCAN", "program": "our DFT code", "energy_above_hull_meV_per_atom": 2, "magnetic_order": "none"}, "notes_on_the_results": {"notes": ["VASP then ran HSE06 on three of the defect's structures and on the perfect cell, with the atoms held. Those are the states that were stable in r²SCAN or might become so, with any other spin that lay lowest in PBEsol but that neither of the two could hold, and the hybrid hasn't tested any other charge. The valence-band top is the perfect cell's highest level, moved by r²SCAN's step from its k-point to the true top, and the gap of 6.5 eV is HSE06's by our DFT code. These values leave out spin–orbit coupling, which hardly changes the ground state's gap.", "The study in r²SCAN has these doubts. At a charge of 0 the electron settles on La, whose empty 4f levels r²SCAN puts too low, so that charge's energy and levels aren't settled. The hybrid ran only on its structures, so a level beside a charge of 0 isn't settled here either.", "As the Fermi level rises through the gap, the defect's charge seems to go from +1 to 0. (+1/0) isn't settled, and came out 5.51 eV above the valence-band top and 1.03 eV below the conduction-band bottom. No negative state was found to be stable in the gap (though the crossing (0/−1) lies only 0.42 eV inside the conduction band).", "Counting from the valence-band top, the study from r²SCAN's energies, in the same gap, has (+1/0) at 5.46 eV. Not all of that study's levels are settled.", "At a charge of +1, it has 6 O at 2.54 Å, where Sr had 6 O at 2.64 Å. At a charge of 0, with one unpaired electron and 81% of the atoms' spin on one La, it has 6 O at 2.62 Å, where Sr had 6 O at 2.64 Å.", "HSE06 often makes so wide a gap too narrow, by a few tenths of an eV or, in the widest, by over 2 eV, so levels may lie further from one edge or both than is given, and one just inside the true gap may be missed."], "on_the_method": {"known_error": "Twenty donors' levels were 0.13 eV from measured ones on average, but the eight deeper than 0.1 eV were 0.3 off and the worst 1.2."}}, "run_times": {"this_property": ["Our DFT code, r²SCAN single point (28 atoms, 48 k-points): 16 s on 4 vCPUs (Intel Xeon).", "Our DFT code, HSE06 single point with band energies (28 atoms, 18 k-points, bands at 1 k-point): 89 s on 16 vCPUs (Intel Xeon).", "Our DFT code, r²SCAN single point with band energies (28 atoms, 75 k-points, bands at 4 k-points): 23 s on 4 vCPUs (Intel Xeon).", "Our DFT code, r²SCAN DFPT Γ-point phonons, permittivity and Born charges with their ground state (28 atoms, 48 k-points, further k-points of its own for the field's response): 80 s on 16 vCPUs (AMD EPYC).", "pydefect, finite-size charge corrections, 13 runs: 2 to 3 s each on 4 vCPUs, summing to 33 s.", "Its runs, timed or not, include those on the perfect crystal, and the semilocal search for the defect's structures."]}}